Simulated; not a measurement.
{"material": "amorphous SiO₂/largely crystalline HfO₂ with an oxide layer of 50% In and 50% Mo", "family": "dipole layers between amorphous silica and largely crystalline hafnia", "design": {"dopant": "Mo", "codopant": "In", "share": 50}, "added_cations_1e14_per_cm2": {"In": 3.63, "Mo": 3.63}, "method": "Learned potentials made this structure. NEP89 quenched the two films, and PET-MAD relaxed them, and then, with every mass set to 25 u, melted the middle of the stack at 5000 K, held it at 3200 K for 4.5 ps, cooled it to 1400 K in 9 ps and then to 100 K, and relaxed it. r²SCAN at 500 eV (PAW, Γ point, dipole correction) then relaxed it for up to 12 steps, towards 0.12 eV/Å. Atoms tagged 0 stayed where the potentials put them, and those tagged 2 moved as one body. The undoped stacks' and crystalline oxides' values were calculated beforehand in the DFT code, with the same PAW files. A threshold shift is the vacuum step of a blank, which is the same stack with a layer of HfO₂, less this stack's.", "check_against_measurements": "This method missed its check: for six elements, differences between mean shifts were 0.32 V off, where 0.25 was allowed and predicting no change gives 0.44. That supports a large change's direction, and not its size. The other quantities are unchecked. No measured shift was compared for In. No measured shift was compared for Mo.", "limits": "There is no silicon channel, gate metal or fixed charge, and the layer was put at the interface by hand. The potentials have no explicit long-range electrostatics. PET-MAD's energies favour large dipoles more than r²SCAN's do, so it probably exaggerates differences between layers. The slab's free faces can set its gap. The melt's height is fixed by an assumed volume for each oxide, which the added thickness mostly repeats.", "note": "This is one small glass. Its step scatters from glass to glass by 0.6 to 1.2 V, depending on the layer, so only the mean of many is a prediction. A state's shares are as the DFT code divides it among the atoms, and another division would give other shares.", "zero_of_the_shifts": "The blank only adds HfO₂ to HfO₂, which should shift nothing, yet its vacuum step lies 0.26 ± 0.05 V from that of the stack with no layer, for an unknown cause. So the zero of these shifts is unsure by about that much, and those from the blank were mostly more negative than the measured ones. This layer's mean shift is negative from the blank and positive from the stack with no layer, so the calculation doesn't show which way it moves a threshold.", "threshold_shift_of_all_cells_V": {"mean": -0.236, "standard_error": 0.079, "cells": 126, "mean_from_the_stack_with_no_layer": 0.022}, "r2SCAN": {"vacuum_step_hafnia_less_silica_eV": -1.433, "slab_gap_eV": 2.85, "highest_filled_state_shares": {"Si": 0.0, "O": 0.95, "Hf": 0.05, "In": 0.0, "Mo": 0.0}, "lowest_empty_state_shares": {"Si": 0.01, "O": 0.4, "Hf": 0.02, "In": 0.07, "Mo": 0.5}, "threshold_shift_V": 0.037, "largest_force_left_eV_per_angstrom": 1.052, "dopants": {"In": {"effective_coordination_number": 4.36, "oxygen_bond_angstrom": 2.105, "share_of_its_oxygens_on_Si": 0.5, "share_of_its_oxygens_on_Hf": 0.12}, "Mo": {"effective_coordination_number": 4.0, "oxygen_bond_angstrom": 1.782, "share_of_its_oxygens_on_Si": 0.06, "share_of_its_oxygens_on_Hf": 0.41}}, "Si_O_Si_bridges": 44, "oxygens_on_one_Si": 8, "O_O_bonds": 0}, "structure_from_the_learned_potentials": {"cell_angstrom": [10.5, 10.5, 30.0], "elements": "Si O O Si O O O O O O O O O O Si O O O O Si O Si O Si O O O Si O O Si O Si Si O O O O O Si O O Si Si Si Si Si O O O O O O Si Si O O O Si Si Si Si O O O O O O Si Si O O O O Hf O O Hf Hf O O Hf O O O O O Hf Hf O O Hf Hf O O Hf O O O O O Hf O O O Hf Hf Hf O O Hf O O O Hf O O O O O O O O Hf O Hf Hf Hf Hf O O O O O O O O Hf Hf Hf Hf O O O O O O O O O O In O In O O Mo In O O O Mo O O O O O Mo In Mo", "tags": "10011111001101001000000010101101100110010001010000011001001111001111100122122122222111111222112121112121222112121222112211221121211122121222111111111111111111111111111111", "positions_angstrom": [[5.647, 5.642, 9.941], [6.033, 1.217, 6.369], [3.886, 8.082, 8.684], [3.209, 4.809, 11.983], [8.997, 0.806, 12.557], [0.001, 7.042, 11.683], [9.844, 0.615, 9.996], [6.891, 4.787, 10.484], [4.447, 2.524, 8.095], [1.002, 2.716, 5.332], [3.261, 3.19, 12.203], [7.523, 2.687, 11.671], [8.086, 0.843, 8.054], [1.475, 8.061, 9.81], [3.244, 1.565, 8.625], [6.092, 9.52, 7.901], [1.642, 5.033, 11.594], [9.304, 9.105, 8.103], [6.905, 5.936, 6.097], [1.547, 9.244, 5.936], [5.449, 5.414, 8.348], [9.769, 4.477, 8.564], [0.288, 3.91, 7.464], [2.596, 6.413, 6.058], [6.358, 0.674, 12.977], [10.462, 9.365, 5.656], [7.89, 9.429, 10.153], [6.982, 0.121, 7.071], [3.538, 5.484, 13.39], [4.285, 5.31, 10.792], [2.14, 1.703, 5.946], [9.336, 4.668, 11.706], [6.722, 8.531, 10.759], [4.805, 9.402, 8.872], [7.857, 9.764, 6.002], [8.898, 3.424, 9.443], [2.458, 8.062, 12.21], [8.753, 5.523, 7.874], [1.642, 5.239, 5.46], [2.486, 1.865, 11.693], [5.622, 3.816, 6.196], [9.032, 7.354, 6.04], [8.516, 5.862, 6.31], [7.632, 1.628, 12.912], [4.952, 2.414, 6.544], [10.268, 0.589, 11.586], [9.152, 8.893, 6.468], [4.192, 6.049, 6.039], [2.104, 0.169, 5.394], [2.278, 7.878, 5.354], [9.487, 4.816, 5.449], [2.788, 1.856, 10.098], [0.383, 9.613, 11.805], [5.515, 5.344, 6.712], [2.284, 7.912, 8.436], [5.336, 9.488, 10.471], [2.138, 6.531, 7.614], [2.01, 1.713, 7.583], [8.811, 10.282, 9.102], [1.105, 8.219, 11.395], [0.158, 5.506, 11.189], [8.175, 3.888, 10.839], [3.814, 0.082, 8.462], [1.738, 9.137, 7.539], [0.139, 5.372, 9.582], [6.953, 8.344, 12.338], [6.245, 7.174, 10.062], [3.044, 0.575, 12.447], [6.297, 7.626, 13.663], [0.465, 4.179, 5.874], [3.65, 2.209, 5.597], [4.788, 8.298, 13.636], [7.331, 10.095, 24.602], [2.083, 3.084, 24.619], [7.732, 8.357, 20.542], [2.084, 10.088, 24.607], [4.527, 6.581, 24.668], [2.494, 8.276, 20.52], [5.956, 3.084, 23.128], [9.771, 3.088, 24.665], [7.331, 3.091, 24.595], [0.711, 10.089, 23.135], [9.772, 6.591, 24.659], [0.982, 1.35, 19.104], [1.961, 8.971, 15.003], [7.85, 4.977, 16.209], [9.012, 1.249, 18.8], [5.041, 3.043, 19.34], [7.667, 4.82, 20.511], [2.083, 6.591, 24.618], [4.527, 3.079, 24.663], [0.713, 3.09, 23.144], [2.28, 4.82, 20.576], [7.849, 9.91, 16.908], [10.096, 4.839, 22.85], [4.938, 10.182, 19.31], [2.12, 8.336, 22.656], [1.033, 10.068, 20.998], [3.512, 10.116, 20.766], [6.222, 10.12, 20.954], [7.368, 8.338, 22.65], [10.252, 6.575, 19.3], [10.094, 8.34, 22.844], [1.018, 6.537, 21.014], [2.122, 4.841, 22.662], [8.626, 8.339, 24.232], [3.375, 1.331, 24.241], [7.636, 1.298, 20.492], [3.548, 6.38, 20.414], [7.369, 4.846, 22.646], [2.378, 1.352, 20.519], [4.526, 10.081, 24.666], [9.027, 4.824, 18.968], [9.772, 10.089, 24.658], [8.622, 1.339, 24.23], [7.366, 1.34, 22.644], [0.154, 9.892, 17.268], [6.243, 6.735, 20.866], [10.095, 1.342, 22.846], [4.84, 1.332, 22.844], [6.229, 3.041, 21.0], [3.882, 4.666, 18.253], [4.845, 4.835, 22.853], [3.375, 8.331, 24.241], [10.156, 0.548, 14.958], [5.164, 6.684, 19.126], [8.623, 4.839, 24.233], [10.341, 9.989, 19.335], [5.957, 10.085, 23.133], [8.803, 10.121, 20.766], [0.976, 3.076, 21.019], [3.96, 8.381, 19.039], [2.119, 1.344, 22.656], [4.843, 8.333, 22.85], [9.896, 3.082, 17.088], [7.333, 6.59, 24.612], [6.484, 8.576, 18.905], [0.714, 6.59, 23.141], [5.962, 6.585, 23.138], [3.378, 4.832, 24.246], [10.24, 3.063, 19.285], [10.277, 6.306, 17.182], [5.82, 7.028, 17.154], [3.796, 1.375, 18.958], [3.107, 6.373, 15.967], [4.96, 3.98, 15.651], [6.88, 8.304, 15.04], [1.121, 8.258, 19.122], [7.696, 2.531, 14.302], [10.224, 4.849, 14.837], [3.529, 3.2, 20.659], [4.727, 10.1, 12.581], [0.859, 1.778, 11.834], [6.715, 4.316, 14.584], [5.124, 9.788, 16.959], [9.132, 8.293, 19.048], [9.61, 4.843, 16.402], [2.926, 7.321, 14.045], [8.759, 3.021, 20.699], [6.195, 4.799, 19.123], [9.758, 8.222, 15.044], [0.318, 9.449, 15.51], [1.037, 4.749, 19.044], [6.449, 6.054, 13.601], [2.18, 3.711, 16.158], [6.283, 1.412, 18.981], [8.775, 6.552, 20.791], [6.485, 8.734, 16.804], [9.096, 1.145, 16.676], [3.513, 4.71, 16.426]]}, "structure_after_r2SCAN": {"cell_angstrom": [10.5, 10.5, 30.0], "elements": "Si O O Si O O O O O O O O O O Si O O O O Si O Si O Si O O O Si O O Si O Si Si O O O O O Si O O Si Si Si Si Si O O O O O O Si Si O O O Si Si Si Si O O O O O O Si Si O O O O Hf O O Hf Hf O O Hf O O O O O Hf Hf O O Hf Hf O O Hf O O O O O Hf O O O Hf Hf Hf O O Hf O O O Hf O O O O O O O O Hf O Hf Hf Hf Hf O O O O O O O O Hf Hf Hf Hf O O O O O O O O O O In O In O O Mo In O O O Mo O O O O O Mo In Mo", "tags": "10011111001101001000000010101101100110010001010000011001001111001111100122122122222111111222112121112121222112121222112211221121211122121222111111111111111111111111111111", "positions_angstrom": [[5.773, 5.692, 9.909], [6.033, 1.217, 6.369], [3.886, 8.082, 8.684], [3.37, 4.837, 11.955], [9.131, 0.77, 12.389], [0.172, 7.074, 11.746], [10.015, 0.631, 9.884], [6.99, 4.802, 10.506], [4.447, 2.524, 8.095], [1.002, 2.716, 5.332], [3.38, 3.227, 12.196], [7.712, 2.973, 12.128], [8.086, 0.843, 8.054], [1.576, 8.037, 9.86], [3.244, 1.565, 8.625], [6.092, 9.52, 7.901], [1.841, 5.109, 11.453], [9.304, 9.105, 8.103], [6.905, 5.936, 6.097], [1.547, 9.244, 5.936], [5.449, 5.414, 8.348], [9.769, 4.477, 8.564], [0.288, 3.91, 7.464], [2.596, 6.413, 6.058], [6.54, 0.743, 13.126], [10.462, 9.365, 5.656], [7.918, 9.611, 10.107], [6.982, 0.121, 7.071], [3.736, 5.463, 13.386], [4.448, 5.381, 10.81], [2.14, 1.703, 5.946], [9.499, 4.753, 11.771], [6.8, 8.59, 10.61], [4.805, 9.402, 8.872], [7.857, 9.764, 6.002], [8.961, 3.436, 9.559], [2.634, 8.119, 12.279], [8.753, 5.523, 7.874], [1.642, 5.239, 5.46], [2.597, 1.935, 11.635], [5.622, 3.816, 6.196], [9.032, 7.354, 6.04], [8.516, 5.862, 6.31], [7.889, 1.566, 13.026], [4.952, 2.414, 6.544], [10.45, 0.617, 11.466], [9.152, 8.893, 6.468], [4.192, 6.049, 6.039], [2.104, 0.169, 5.394], [2.278, 7.878, 5.354], [9.487, 4.816, 5.449], [2.77, 2.031, 10.036], [0.604, 9.678, 11.726], [5.515, 5.344, 6.712], [2.284, 7.912, 8.436], [5.383, 9.465, 10.449], [2.138, 6.531, 7.614], [2.01, 1.713, 7.583], [8.889, 10.335, 9.059], [1.281, 8.232, 11.443], [0.317, 5.566, 11.173], [8.295, 3.989, 10.956], [3.814, 0.082, 8.462], [1.738, 9.137, 7.539], [0.13, 5.421, 9.571], [7.327, 8.258, 12.064], [6.396, 7.21, 9.881], [3.223, 0.598, 12.213], [6.804, 7.55, 13.405], [0.465, 4.179, 5.874], [3.65, 2.209, 5.597], [5.305, 8.199, 13.534], [8.416, 10.143, 24.007], [3.168, 3.132, 24.024], [8.794, 8.407, 19.96], [3.168, 10.136, 24.012], [5.612, 6.628, 24.073], [3.529, 8.33, 19.941], [7.041, 3.132, 22.533], [10.856, 3.135, 24.07], [8.416, 3.139, 24.0], [1.796, 10.137, 22.54], [10.857, 6.639, 24.064], [1.996, 1.414, 18.528], [3.312, 9.488, 14.707], [8.793, 5.038, 15.608], [10.004, 1.268, 18.141], [6.065, 3.088, 18.778], [8.706, 4.88, 19.903], [3.168, 6.639, 24.023], [5.612, 3.126, 24.068], [1.798, 3.138, 22.549], [3.338, 4.859, 19.956], [8.878, 9.825, 16.335], [11.181, 4.886, 22.255], [5.961, 10.235, 18.733], [3.204, 8.384, 22.061], [2.083, 10.124, 20.398], [4.557, 10.18, 20.198], [7.283, 10.174, 20.352], [8.452, 8.386, 22.056], [11.293, 6.639, 18.711], [11.179, 8.388, 22.249], [2.074, 6.572, 20.415], [3.207, 4.889, 22.068], [9.71, 8.387, 23.638], [4.46, 1.379, 23.646], [8.679, 1.347, 19.884], [4.59, 6.441, 19.887], [8.454, 4.894, 22.051], [3.416, 1.412, 19.938], [5.611, 10.129, 24.071], [10.026, 4.897, 18.358], [10.857, 10.137, 24.063], [9.707, 1.387, 23.634], [8.451, 1.387, 22.049], [1.354, 9.949, 16.723], [7.32, 6.761, 20.286], [11.18, 1.39, 22.25], [5.924, 1.38, 22.249], [7.298, 3.078, 20.4], [4.775, 4.669, 17.85], [5.93, 4.883, 22.258], [4.46, 8.378, 23.646], [11.036, 0.774, 14.545], [6.172, 6.719, 18.589], [9.708, 4.886, 23.638], [11.37, 10.06, 18.748], [7.042, 10.132, 22.538], [9.858, 10.189, 20.182], [2.034, 3.141, 20.411], [4.992, 8.433, 18.495], [3.204, 1.391, 22.061], [5.928, 8.38, 22.255], [10.789, 3.159, 16.501], [8.418, 6.638, 24.017], [7.516, 8.589, 18.345], [1.798, 6.637, 22.546], [7.047, 6.633, 22.543], [4.463, 4.88, 23.651], [11.273, 3.111, 18.649], [11.25, 6.37, 16.591], [6.718, 7.038, 16.628], [4.817, 1.426, 18.385], [3.814, 6.446, 15.828], [5.697, 3.986, 15.27], [7.712, 8.255, 14.549], [2.15, 8.312, 18.549], [8.325, 2.285, 14.489], [11.178, 4.953, 14.27], [4.593, 3.227, 20.129], [4.806, 10.152, 12.944], [0.965, 1.839, 11.793], [7.469, 4.283, 14.232], [6.125, 9.864, 16.452], [10.168, 8.363, 18.456], [10.56, 4.91, 15.834], [3.389, 7.368, 14.004], [9.816, 3.062, 20.068], [7.201, 4.836, 18.533], [11.319, 8.346, 14.498], [1.529, 9.835, 14.995], [2.042, 4.803, 18.444], [6.869, 5.971, 13.359], [2.929, 3.73, 15.831], [7.316, 1.467, 18.365], [9.837, 6.606, 20.203], [7.443, 8.744, 16.307], [9.564, 1.371, 16.02], [4.26, 4.736, 16.049]]}, "run_times": ["melt and quench of 2 cells with the learned potential PET-MAD, 64 runs (170 atoms): 1,964 to 9,350 s each on 4 vCPUs (AMD EPYC, Intel Xeon).", "r²SCAN relaxation, 128 runs (170 atoms): 116 to 1,309 s each on 16 vCPUs (AMD EPYC, Intel Xeon).", "HSE06 single point, 4 runs (170 atoms): 805 to 995 s each on 16 vCPUs (Intel Xeon)."]}